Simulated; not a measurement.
{"formula": "Sc2RhGa5", "space_group": "I4/mmm", "property": "optical response and colour of a metal", "method": {"name": "r²SCAN", "program": "dft", "known_error": "In our tests on 21 metals, its reflectance near 633 nm missed the measured one by 4 percentage points in the median, but by 19 to 28 in copper, TiN and AuAl₂, and in an earlier test by 38 in VN."}, "notes": ["The spectrum is that of independent particles, without local fields or spin–orbit coupling. The free electrons' damping isn't calculated, but taken as 0.1 eV. The transitions between bands are smeared by 0.1 eV, and their lifetimes, which would smooth peaks and dips, are left out.", "A reflectance is a flat surface's at normal incidence, and the colour is that of its mirror reflection in daylight. They and ε are means over polarisations. The film is free-standing and has that mean ε, and the sunlight is AM1.5G. The sphere is far smaller than the wavelength, and a value for a range is a mean over photon energy.", "The lowest plasmon is taken as the first energy at which ε₁ rises through zero with an ε₂ under 2, or under 5 if that zero is sharp. The strongest peak of energy loss can lie far higher. Over 8 eV ε₁ often grazes zero, so the plasmon can be many eV wide, and another zero could have counted. Its energy hasn't been tested against measurement."], "structure": {"cell": {"a": 5.654, "c": 8.139}, "sites": [["Sc", "4c", 0, 0.5, 0], ["Rh", "2a", 0, 0, 0], ["Ga", "2b", 0, 0, 0.5], ["Ga", "8f", 0.25, 0.25, 0.25]], "relaxed_in": "r²SCAN", "starting_structure": "a calculated one from the Alexandria database"}, "values": {"unscreened_plasma_energy_of_free_electrons_eV": 5.31, "least_unscreened_plasma_energy_over_polarisations_eV": 4.76, "polarisation_of_plasmon_and_onset": "across c", "lowest_plasmon_eV": 14.63, "interband_onset_eV": null, "reflectance_percent": {"450 nm": 55, "550 nm": 58, "633 nm": 61, "650 nm": 61}, "permittivity_at_633_nm": {"ε1": -5.0, "ε2": 24}, "interband_ε2": {"0.5 eV": 87, "0.75 eV": 61, "1 eV": 39, "1.25 eV": 28, "1.5 eV": 26, "2 eV": 23, "3 eV": 15, "5 eV": 9.3}, "plasmonic_quality_−ε1/ε2_at_633_nm": 0.21, "colour_CIELAB": {"L*": 81, "a*": 1, "b*": 4, "C*": 4}, "sunlight_absorbed_by_an_opaque_piece_percent": 35, "daylight_through_a_10_nm_film_percent": 21, "width_of_hyperbolic_range_eV": 0.0, "absorption_of_a_small_sphere_in_water_um2_per_um3": {"400 to 700 nm": 14, "700 to 1350 nm": 4.5}, "mean_interband_ε2_from_800_to_2500_nm": 45}, "ground_state": {"method": "r²SCAN", "program": "dft", "energy_above_hull_meV_per_atom": 111, "magnetic_order": "none"}, "notes_on_the_results": {"notes": ["The free electrons' plasma energy is 5.31 eV (5.6 across c and 4.8 along c). The plasmon is given for light polarised across c, where the crystal conducts best. With the transitions between bands, the lowest plasmon lies at 14.63 eV, where that polarisation's ε₁ rises through zero and ε₂, with the free electrons' part, is 0.38.", "For light polarised across c, the ε₂ of the transitions between bands is already over 1 at 0.3 eV, the lowest energy that is looked at, so no onset is given. A clear window, in which it stays under 1 just above the plasmon, is looked for only where the plasmon lies under 5 eV.", "At 633 nm, by axis, ε is −8.8 + 23i across c and 2.6 + 25i along c. Depending on the polarisation, it reflects 64% across c and 56% along c, a contrast of 8 points.", "The absorption of a small sphere of it in water has no strong, clear peak between 0.5 and 5 eV, but rises to 55 μm² per μm³ by 5 eV. The sphere's plasmon needs ε₁ near −3.5 and a small ε₂.", "From 1.52 eV to 2.05 eV, ε₁ is negative for one polarisation and positive for another, and that is the widest of several such stretches. But to count as hyperbolic it has to be larger in size than ε₂ in both, and no such range is 0.05 eV wide. Within that stretch it comes nearest at 1.88 eV, where ε is −8.6 + 24i across c and 3.5 + 24i along c."]}, "run_times": {"this_property": ["r²SCAN single point with independent-particle optics (8 atoms, 8×8×8 k-mesh, 109 bands, k·p interpolation between the k-points): 64 s on 4 vCPUs (AMD EPYC)."]}}